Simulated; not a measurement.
{"material": "PdCoO₂ on Si(111)", "family": "metallic compounds on silicon and germanium", "design": {"semiconductor": "Si", "face": "(111)", "contact": "PdCoO2"}, "name": "PdCoO₂ on Si(111)", "semiconductor": "Si", "semiconductor_face": "(111)", "contact": "PdCoO2", "contact_structure": "delafossite", "contact_space_group": "R-3m", "spin": "none, so any magnetic order is left out", "terminating_element": null, "segregated_element": null, "method": "Periodic cells of alternating semiconductor and contact, each with two interfaces and its own orientation of the contact, which takes the strain. The learned potential PET-MAD chose each cell's endings and arrangement. Our DFT code then relaxed all but the semiconductor's middle in r²SCAN (PAW, 480 eV). A barrier joins r²SCAN's Fermi level to the bulk's HSE06 band edges through the electrostatic potential in that middle, with spin–orbit coupling in the valence edge. It and the interface energy are means of the cell's two interfaces. The interface energy is against the bulk semiconductor and the strained contact, whose strain energy is the learned potential's, at the chemical potentials given, which are in the middle of any range that is left free, and against the pure element for any added atoms. That with no reservoir has each cell at the potentials that favour it least, of those that the two crystals allow. A relaxation has settled once its forces are under 0.12 eV/Å and the next step promises under 0.03 eV, or once they are under 0.35 eV/Å and two steps have gained under 0.03 eV.", "check_against_measurements": {"summary": "This method failed its comparison with measurements on such contacts. Against published barriers of 12 compound contacts on Si and Ge, half of them sputtered nitrides and most with one reading, it was 0.30 eV off (root mean square). The difference between two contacts was 0.36 eV off, which is worse than the 0.26 eV of predicting none, and had the right sign in only 7 of 18 pairs that differ by 0.2 eV or more. Three of the nitrides, including the worst miss, had an amorphous layer at the interface, which the calculation lacks, but it fails without them too. SiGe and interface energies are unchecked. So these values are this method's, and aren't known to be a real contact's.", "properties": {}}, "notes": ["every interface is clean and at 0 K; the search lets the outer 3 to 4 Å of each crystal mix, which for a reactive metal can take up most or all of the contact, as that may be only 11 Å thick", "the search is short and can miss the lowest arrangement, and the barriers have no image lowering or band bending", "the k-mesh is shifted to leave out the zone's centre, so states at a band's very edge aren't sampled; a negative barrier means that the Fermi level lies in the band, and its size is rough", "VASP supplied the band edges' small steps from the k-mesh to the true extrema, and the spin–orbit shift"], "caution": "Some of these results are doubtful; see the notes after them.", "electron_barrier_eV": -0.05, "hole_barrier_eV": 1.17, "hse06_band_gap_eV": 1.12, "interface_energy_J_per_m2": -5.52, "interface_energy_with_no_reservoir_J_per_m2": -3.28, "values_are": "means over the cells", "cells_without_a_result": 0, "barrier_standard_error_eV": 0.14, "barrier_standard_error_is": "from the 0.14 eV by which such a contact's cells usually scatter", "chemical_potentials_against_the_elements_eV": {"Si": 0.0, "Pd": -1.44, "Co": -1.44, "O": -0.72}, "cells": [{"contact_face": "(0001)", "contact_strains_percent": [2.9, 2.9], "area_angstrom2": 51.3, "formula": "Co14O45Pd21Si59", "electron_barrier_eV": -0.05, "hole_barrier_eV": 1.17, "interface_energy_J_per_m2": -5.52, "rough_electron_barriers_at_the_semiconductors_upper_and_lower_faces_from_the_field_in_its_middle_eV": [-0.15, 0.05], "k_mesh": [4, 4, 1], "largest_force_eV_per_angstrom": 0.079, "relaxation_settled": true, "thickest_mixed_layer_angstrom": 3.6, "contact_atoms": 80, "contact_atoms_over_3.6_angstrom_from_the_semiconductors": 48, "structure_from_the_learned_potential": {"lattice_angstrom": [[7.693, 0.0, 0.0], [-3.846, 6.662, 0.0], [-0.049, 3.174, 39.615]], "species": ["Pd", "Pd", "Pd", "Pd", "Pd", "Pd", "Si", "Si", "Pd", "Si", "O", "O", "O", "O", "O", "Si", "Si", "O", "O", "Si", "Si", "O", "Si", "Si", "Si", "Si", "Si", "Si", "Si", "Si", "Si", "Si", "Si", "Si", "Si", "Si", "Si", "Si", "Si", "Si", "Si", "Si", "Si", "Si", "Si", "Si", "Si", "Si", "Si", "Si", "Si", "Si", "Si", "Si", "Si", "Si", "Si", "Si", "Si", "Si", "Si", "Si", "Si", "Si", "Si", "Si", "Si", "Si", "O", "O", "Si", "Si", "Si", "Si", "Si", "Si", "O", "O", "O", "O", "O", "O", "O", "Pd", "Pd", "Pd", "Pd", "Pd", "Pd", "Pd", "O", "O", "O", "O", "O", "O", "O", "Co", "Co", "Co", "Co", "Co", "Co", "Co", "O", "O", "O", "O", "O", "O", "O", "Pd", "Pd", "Pd", "Pd", "Pd", "Pd", "Pd", "O", "O", "O", "O", "O", "O", "O", "Co", "Co", "Co", "Co", "Co", "Co", "Co", "O", "O", "O", "O", "O", "O", "O"], "cartesian_positions_angstrom": [[-2.021, 4.648, -14.64], [2.962, 5.754, -14.598], [3.226, 0.301, -14.457], [3.457, 3.02, -14.496], [0.824, 1.74, -14.364], [5.839, 1.656, -14.293], [-2.832, 6.362, -13.372], [-0.823, 3.443, -13.163], [1.482, 3.985, -12.996], [1.719, 6.369, -12.788], [3.976, 0.167, -12.4], [-2.879, 6.315, -11.703], [-1.346, 3.951, -11.632], [2.33, 6.518, -11.241], [2.332, 1.694, -10.986], [3.72, 0.914, -10.969], [1.406, 3.029, -10.874], [4.808, 2.069, -10.728], [-0.133, 1.998, -10.592], [-0.075, 0.24, -10.614], [-1.598, 2.956, -10.4], [-0.124, 6.479, -9.798], [1.865, 3.378, -8.416], [-3.811, 6.63, -8.276], [3.824, 0.008, -8.15], [-1.858, 3.37, -8.152], [3.818, 4.416, -7.521], [1.901, 1.175, -7.471], [5.803, 1.108, -7.46], [0.05, 4.47, -7.406], [1.923, 1.11, -5.104], [0.0, 4.442, -5.104], [5.77, 1.11, -5.104], [3.846, 4.442, -5.104], [3.846, 2.221, -4.318], [1.923, 5.552, -4.318], [0.0, 2.221, -4.318], [-1.923, 5.552, -4.318], [3.846, 2.221, -1.963], [1.923, 5.552, -1.963], [0.0, 2.221, -1.963], [-1.923, 5.552, -1.963], [-1.923, 3.331, -1.178], [-3.846, 6.662, -1.178], [1.923, 3.331, -1.178], [0.0, 6.662, -1.178], [-1.923, 3.331, 1.178], [-3.846, 6.662, 1.178], [1.923, 3.331, 1.178], [0.0, 6.662, 1.178], [0.0, 4.442, 1.963], [1.923, 1.11, 1.963], [3.846, 4.442, 1.963], [5.77, 1.11, 1.963], [0.0, 4.442, 4.318], [1.923, 1.11, 4.318], [3.846, 4.442, 4.318], [5.77, 1.11, 4.318], [1.923, 5.552, 5.104], [3.846, 2.221, 5.104], [-1.923, 5.552, 5.104], [0.0, 2.221, 5.104], [-1.769, 5.704, 7.424], [0.11, 1.832, 7.442], [1.831, 5.604, 7.46], [3.923, 2.446, 7.471], [3.954, 0.258, 8.247], [3.838, 6.373, 8.266], [1.411, 4.31, 8.386], [-0.919, 2.611, 8.453], [1.918, 2.732, 8.484], [-2.092, 3.74, 8.532], [4.09, 0.047, 10.584], [3.5, 6.506, 10.601], [1.852, 2.152, 10.768], [-2.006, 4.373, 10.782], [1.87, 6.605, 11.098], [-0.747, 5.486, 11.144], [0.614, 1.058, 11.214], [3.323, 1.393, 11.229], [4.237, 5.151, 11.255], [1.647, 3.552, 11.457], [5.931, 2.984, 11.48], [1.861, 6.595, 13.388], [-0.826, 5.578, 13.395], [3.498, 1.739, 13.406], [0.703, 0.953, 13.414], [4.073, 4.791, 13.417], [1.412, 3.68, 13.438], [-1.524, 2.847, 13.45], [-0.88, 5.632, 15.393], [1.858, 6.591, 15.394], [3.516, 1.838, 15.398], [1.311, 3.74, 15.415], [0.758, 0.892, 15.4], [-1.428, 2.78, 15.421], [4.057, 4.685, 15.403], [-1.983, 4.369, 16.324], [0.762, 5.322, 16.321], [2.414, 0.566, 16.309], [0.215, 2.469, 16.332], [3.509, 6.275, 16.314], [5.16, 1.516, 16.322], [2.961, 3.42, 16.325], [4.615, 3.103, 17.251], [-0.334, 4.058, 17.253], [-2.533, 5.965, 17.236], [6.807, 1.192, 17.246], [2.413, 5.009, 17.251], [4.054, 0.249, 17.245], [1.871, 2.147, 17.25], [4.059, 0.254, 19.25], [6.803, 1.19, 19.243], [4.608, 3.102, 19.253], [2.407, 5.0, 19.255], [1.869, 2.152, 19.254], [-0.326, 4.057, 19.252], [-2.536, 5.951, 19.237], [4.066, 0.258, 21.242], [6.799, 1.192, 21.226], [4.599, 3.105, 21.245], [2.403, 4.996, 21.248], [1.869, 2.162, 21.244], [-0.322, 4.056, 21.24], [-2.536, 5.94, 21.219], [-0.884, 5.634, 22.154], [1.853, 6.6, 22.169], [3.524, 1.83, 22.176], [1.304, 3.745, 22.178], [0.763, 0.877, 22.125], [-1.446, 2.781, 22.143], [4.063, 4.688, 22.161], [-1.99, 4.383, 23.075], [0.756, 5.332, 23.08], [2.41, 0.555, 23.035], [0.197, 2.44, 23.08], [3.513, 6.269, 23.054], [5.189, 1.523, 23.088], [2.965, 3.429, 23.125]]}, "structure_relaxed_in_r2scan": {"lattice_angstrom": [[7.693, 0.0, 0.0], [-3.846, 6.662, 0.0], [-0.066, 3.174, 39.639]], "species": ["Pd", "Pd", "Pd", "Pd", "Pd", "Pd", "Si", "Si", "Pd", "Si", "O", "O", "O", "O", "O", "Si", "Si", "O", "O", "Si", "Si", "O", "Si", "Si", "Si", "Si", "Si", "Si", "Si", "Si", "Si", "Si", "Si", "Si", "Si", "Si", "Si", "Si", "Si", "Si", "Si", "Si", "Si", "Si", "Si", "Si", "Si", "Si", "Si", "Si", "Si", "Si", "Si", "Si", "Si", "Si", "Si", "Si", "Si", "Si", "Si", "Si", "Si", "Si", "Si", "Si", "Si", "Si", "O", "O", "Si", "Si", "Si", "Si", "Si", "Si", "O", "O", "O", "O", "O", "O", "O", "Pd", "Pd", "Pd", "Pd", "Pd", "Pd", "Pd", "O", "O", "O", "O", "O", "O", "O", "Co", "Co", "Co", "Co", "Co", "Co", "Co", "O", "O", "O", "O", "O", "O", "O", "Pd", "Pd", "Pd", "Pd", "Pd", "Pd", "Pd", "O", "O", "O", "O", "O", "O", "O", "Co", "Co", "Co", "Co", "Co", "Co", "Co", "O", "O", "O", "O", "O", "O", "O"], "cartesian_positions_angstrom": [[-2.001, 4.665, -14.681], [2.931, 5.778, -14.608], [3.29, 0.299, -14.494], [3.433, 3.053, -14.516], [0.842, 1.706, -14.371], [5.838, 1.674, -14.317], [-2.844, 6.325, -13.364], [-0.831, 3.434, -13.186], [1.466, 3.997, -12.988], [1.705, 6.404, -12.798], [3.948, 0.163, -12.387], [-2.898, 6.289, -11.695], [-1.358, 3.924, -11.653], [2.312, 6.572, -11.245], [2.301, 1.626, -10.9], [3.713, 0.891, -10.951], [1.459, 3.027, -10.881], [4.772, 2.075, -10.691], [-0.133, 2.002, -10.576], [-0.085, 0.254, -10.62], [-1.603, 2.938, -10.418], [-0.087, 6.448, -9.783], [1.868, 3.373, -8.404], [-3.803, 6.624, -8.28], [3.835, 0.006, -8.145], [-1.85, 3.388, -8.169], [3.816, 4.41, -7.514], [1.906, 1.175, -7.473], [5.81, 1.119, -7.469], [0.057, 4.467, -7.4], [1.923, 1.11, -5.104], [0.0, 4.442, -5.104], [5.77, 1.11, -5.104], [3.846, 4.442, -5.104], [3.846, 2.221, -4.318], [1.923, 5.552, -4.318], [0.0, 2.221, -4.318], [-1.923, 5.552, -4.318], [3.846, 2.221, -1.963], [1.923, 5.552, -1.963], [0.0, 2.221, -1.963], [-1.923, 5.552, -1.963], [-1.923, 3.331, -1.178], [-3.846, 6.662, -1.178], [1.923, 3.331, -1.178], [0.0, 6.662, -1.178], [-1.923, 3.331, 1.178], [-3.846, 6.662, 1.178], [1.923, 3.331, 1.178], [0.0, 6.662, 1.178], [0.0, 4.442, 1.963], [1.923, 1.11, 1.963], [3.846, 4.442, 1.963], [5.77, 1.11, 1.963], [0.0, 4.442, 4.318], [1.923, 1.11, 4.318], [3.846, 4.442, 4.318], [5.77, 1.11, 4.318], [1.923, 5.552, 5.104], [3.846, 2.221, 5.104], [-1.923, 5.552, 5.104], [0.0, 2.221, 5.104], [-1.748, 5.688, 7.428], [0.113, 1.814, 7.436], [1.819, 5.589, 7.459], [3.92, 2.468, 7.471], [3.953, 0.268, 8.242], [3.829, 6.351, 8.248], [1.36, 4.304, 8.378], [-0.913, 2.565, 8.476], [1.906, 2.742, 8.475], [-2.065, 3.715, 8.517], [4.092, 0.049, 10.59], [3.507, 6.496, 10.597], [1.854, 2.152, 10.766], [-2.002, 4.361, 10.779], [1.877, 6.6, 11.072], [-0.753, 5.484, 11.123], [0.63, 1.044, 11.195], [3.328, 1.401, 11.216], [4.235, 5.129, 11.229], [1.635, 3.555, 11.442], [5.936, 2.969, 11.467], [1.864, 6.596, 13.368], [-0.825, 5.567, 13.375], [3.496, 1.74, 13.396], [0.704, 0.962, 13.397], [4.074, 4.791, 13.403], [1.423, 3.686, 13.429], [-1.543, 2.841, 13.443], [-0.874, 5.633, 15.376], [1.863, 6.592, 15.381], [3.52, 1.837, 15.384], [1.319, 3.742, 15.403], [0.763, 0.892, 15.383], [-1.429, 2.779, 15.411], [4.059, 4.688, 15.387], [-1.978, 4.37, 16.318], [0.768, 5.324, 16.317], [2.418, 0.566, 16.305], [0.219, 2.47, 16.324], [3.513, 6.276, 16.311], [5.165, 1.516, 16.32], [2.965, 3.422, 16.319], [4.615, 3.105, 17.248], [-0.332, 4.058, 17.248], [-2.528, 5.963, 17.231], [6.812, 1.194, 17.243], [2.418, 5.01, 17.247], [4.059, 0.247, 17.238], [1.872, 2.147, 17.246], [4.063, 0.258, 19.237], [6.809, 1.197, 19.237], [4.61, 3.106, 19.244], [2.409, 5.001, 19.246], [1.871, 2.15, 19.246], [-0.323, 4.058, 19.243], [-2.536, 5.954, 19.229], [4.068, 0.261, 21.223], [6.805, 1.202, 21.216], [4.608, 3.106, 21.233], [2.4, 4.997, 21.232], [1.871, 2.157, 21.235], [-0.32, 4.051, 21.226], [-2.541, 5.944, 21.208], [-0.88, 5.633, 22.135], [1.855, 6.602, 22.154], [3.534, 1.826, 22.17], [1.305, 3.746, 22.17], [0.765, 0.879, 22.123], [-1.44, 2.783, 22.141], [4.065, 4.688, 22.156], [-1.989, 4.385, 23.08], [0.757, 5.339, 23.083], [2.413, 0.543, 23.043], [0.203, 2.442, 23.095], [3.498, 6.273, 23.058], [5.195, 1.522, 23.099], [2.97, 3.436, 23.125]]}}], "notes_on_the_results": {"notes": ["at electron barriers under 0.11 eV the Fermi level is inside r²SCAN's own conduction band, whose electrons may hold the barrier up", "in its cell the two crystals have mixed, so the interface isn't abrupt: the barrier there is that of the mixed layer found, and not of the contact's own crystal and face, and the interface energy includes the heat of that reaction, as far as this thin cell and short search let it go", "the search could add or remove atoms at the chemical potentials given, as if from a reservoir, and the interface energy includes what that gained; had the two crystals been their only source, with pure elements left over, the same cells would give −3.28 J/m², or less if those elements reacted in turn"]}, "run_times": ["structure search with the learned potential PET-MAD, 3 runs (139 to 259 atoms): 597 to 1,139 s each on 16 vCPUs (AMD EPYC, Intel Xeon).", "r²SCAN relaxation in our DFT code (139 atoms): 84 s on 16 vCPUs (AMD EPYC).", "r²SCAN single point in our DFT code (139 atoms): 367 s on 16 vCPUs (AMD EPYC)."]}